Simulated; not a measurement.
{"series": "The ions of TiCl₄₋ₙ(OMe)ₙ, in the gas", "what_changes": "the number of Cl ligands that OMe replaces, n", "about": "These values are gathered from the members' own records, and the series may have further members that aren't given here. A pair of members is compared in the methods that have both. The methods disagree on it if two put it in opposite orders, each by more than any stated margin, and it's otherwise too close to tell if one is within that margin. Signs are counted likewise. A percentage is null where the mean size is within the margin. Agreement between methods doesn't show that they're right.", "quantities": [{"quantity": "the vertical ionisation energy, in eV", "methods_and_checks": ["Single points in PySCF, in a triple-zeta basis with diffuse functions (quadruple zeta for CCSD(T)), on ωB97X-D3(BJ) structures, with a shared spin–orbit shift and, unless the value is vertical, zero-point energy. A member may never have been made. The check that follows covers only the members that are marked as within it. On 24 measured vertical ionisation energies of transition metals' compounds (d⁰ and d¹⁰ halides and oxides, metallocenes and two carbonyls), ωB97M-V is off by a mean of 0.22 eV (2.3%), which passes the limit of 5% that was set beforehand, as do its trends."], "members": [{"member": "TiCl4", "note": "It's within the check.", "ωB97M-V": 11.83, "PBE0-D3(BJ)": 11.47, "r²SCAN-D4": 11.17, "B2GP-PLYP-D3(BJ)": 11.67, "CCSD(T)": 11.81}, {"member": "TiCl3(OMe)", "ωB97M-V": 11.28, "PBE0-D3(BJ)": 10.88, "r²SCAN-D4": 10.51, "B2GP-PLYP-D3(BJ)": 11.09, "CCSD(T)": 11.26}, {"member": "TiCl2(OMe)2", "ωB97M-V": 10.76, "PBE0-D3(BJ)": 10.31, "r²SCAN-D4": 9.96, "B2GP-PLYP-D3(BJ)": 10.79, "CCSD(T)": 10.8}, {"member": "TiCl(OMe)3", "ωB97M-V": 10.34, "PBE0-D3(BJ)": 9.85, "r²SCAN-D4": 9.46, "B2GP-PLYP-D3(BJ)": 10.38}, {"member": "Ti(OMe)4", "ωB97M-V": 9.78, "PBE0-D3(BJ)": 9.29, "r²SCAN-D4": 8.82, "B2GP-PLYP-D3(BJ)": 9.72, "CCSD(T)": 9.82}], "agreement": {"margin": 0.05, "all methods": {"on_each_member's_sign": {"agree": 5, "disagree": 0}, "on_each_pair's_order": {"agree": 10, "disagree": 0}}, "PBE0-D3(BJ) against ωB97M-V": {"on_each_member's_sign": {"agree": 5, "disagree": 0}, "on_each_pair's_order": {"agree": 10, "disagree": 0}, "mean_difference": -0.438, "mean_absolute_difference_as_percent_of_the_mean_size": 4.1, "mean_absolute_difference_in_changes_between_members_as_percent_of_their_mean_size": 6.9}, "r²SCAN-D4 against ωB97M-V": {"on_each_member's_sign": {"agree": 5, "disagree": 0}, "on_each_pair's_order": {"agree": 10, "disagree": 0}, "mean_difference": -0.814, "mean_absolute_difference_as_percent_of_the_mean_size": 7.5, "mean_absolute_difference_in_changes_between_members_as_percent_of_their_mean_size": 14.1}, "B2GP-PLYP-D3(BJ) against ωB97M-V": {"on_each_member's_sign": {"agree": 5, "disagree": 0}, "on_each_pair's_order": {"agree": 10, "disagree": 0}, "mean_difference": -0.068, "mean_absolute_difference_as_percent_of_the_mean_size": 0.9, "mean_absolute_difference_in_changes_between_members_as_percent_of_their_mean_size": 12.9}, "CCSD(T) against ωB97M-V": {"on_each_member's_sign": {"agree": 4, "disagree": 0}, "on_each_pair's_order": {"agree": 6, "disagree": 0}, "mean_difference": 0.01, "mean_absolute_difference_as_percent_of_the_mean_size": 0.3, "mean_absolute_difference_in_changes_between_members_as_percent_of_their_mean_size": 3.6}}}, {"quantity": "the adiabatic ionisation energy, in eV", "methods_and_checks": ["Single points in PySCF, in a triple-zeta basis with diffuse functions (quadruple zeta for CCSD(T)), on ωB97X-D3(BJ) structures, with a shared spin–orbit shift and, unless the value is vertical, zero-point energy. A member may never have been made. Each ion has the lowest form that any start reached. Other isomers weren't searched for, and may lie lower. The check that follows covers only the members that are marked as within it. On 23 measured adiabatic ionisation energies of transition metals' compounds (small oxides, carbonyls, Cp compounds and three monofluorides), ωB97M-V is off by a mean of 0.22 eV (2.9%), which passes the limit of 5% that was set beforehand, as do its trends."], "members": [{"member": "TiCl4", "ωB97M-V": 11.32, "PBE0-D3(BJ)": 11.15, "r²SCAN-D4": 11.11, "B2GP-PLYP-D3(BJ)": 11.29, "CCSD(T)": 11.39}, {"member": "TiCl3(OMe)", "ωB97M-V": 10.71, "PBE0-D3(BJ)": 10.55, "r²SCAN-D4": 10.5, "B2GP-PLYP-D3(BJ)": 10.66, "CCSD(T)": 10.79}, {"member": "TiCl2(OMe)2", "ωB97M-V": 9.98, "PBE0-D3(BJ)": 9.82, "r²SCAN-D4": 9.69, "B2GP-PLYP-D3(BJ)": 10.01, "CCSD(T)": 10.12}, {"member": "TiCl(OMe)3", "ωB97M-V": 9.38, "PBE0-D3(BJ)": 9.22, "r²SCAN-D4": 9.11, "B2GP-PLYP-D3(BJ)": 9.37}, {"member": "Ti(OMe)4", "ωB97M-V": 8.85, "PBE0-D3(BJ)": 8.69, "r²SCAN-D4": 8.56, "B2GP-PLYP-D3(BJ)": 8.82, "CCSD(T)": 8.92}], "agreement": {"margin": 0.05, "all methods": {"on_each_member's_sign": {"agree": 5, "disagree": 0}, "on_each_pair's_order": {"agree": 10, "disagree": 0}}, "PBE0-D3(BJ) against ωB97M-V": {"on_each_member's_sign": {"agree": 5, "disagree": 0}, "on_each_pair's_order": {"agree": 10, "disagree": 0}, "mean_difference": -0.162, "mean_absolute_difference_as_percent_of_the_mean_size": 1.6, "mean_absolute_difference_in_changes_between_members_as_percent_of_their_mean_size": 0.3}, "r²SCAN-D4 against ωB97M-V": {"on_each_member's_sign": {"agree": 5, "disagree": 0}, "on_each_pair's_order": {"agree": 10, "disagree": 0}, "mean_difference": -0.254, "mean_absolute_difference_as_percent_of_the_mean_size": 2.5, "mean_absolute_difference_in_changes_between_members_as_percent_of_their_mean_size": 3.8}, "B2GP-PLYP-D3(BJ) against ωB97M-V": {"on_each_member's_sign": {"agree": 5, "disagree": 0}, "on_each_pair's_order": {"agree": 10, "disagree": 0}, "mean_difference": -0.018, "mean_absolute_difference_as_percent_of_the_mean_size": 0.3, "mean_absolute_difference_in_changes_between_members_as_percent_of_their_mean_size": 2.9}, "CCSD(T) against ωB97M-V": {"on_each_member's_sign": {"agree": 4, "disagree": 0}, "on_each_pair's_order": {"agree": 6, "disagree": 0}, "mean_difference": 0.09, "mean_absolute_difference_as_percent_of_the_mean_size": 0.9, "mean_absolute_difference_in_changes_between_members_as_percent_of_their_mean_size": 2.7}}}, {"quantity": "the adiabatic electron affinity, in eV", "methods_and_checks": ["Single points in PySCF, in a triple-zeta basis with diffuse functions (quadruple zeta for CCSD(T)), on ωB97X-D3(BJ) structures, with a shared spin–orbit shift and, unless the value is vertical, zero-point energy. A member may never have been made. Each ion has the lowest form that any start reached. Other isomers weren't searched for, and may lie lower. The check that follows covers only the members that are marked as within it. On 36 measured adiabatic electron affinities of transition metals' compounds (mostly oxides and carbonyls, with only two halides), ωB97M-V is off by a mean of 0.20 eV (9.8%), which passes the limit of 12% that was set beforehand, as do its trends."], "members": [{"member": "TiCl4", "note": "ωB97M-V is 0.38 eV from CCSD(T) for this value, so the main value is unsure. CCSD(T) is unsure, since its triples move it by 0.69 eV for this value.", "ωB97M-V": 3.11, "PBE0-D3(BJ)": 2.84, "r²SCAN-D4": 2.45, "B2GP-PLYP-D3(BJ)": 2.64, "CCSD(T)": 2.73}, {"member": "TiCl3(OMe)", "note": "ωB97M-V is 0.36 eV from CCSD(T) for this value, so the main value is unsure. CCSD(T) is unsure, since its triples move it by 0.61 eV for this value.", "ωB97M-V": 2.43, "PBE0-D3(BJ)": 2.17, "r²SCAN-D4": 1.81, "B2GP-PLYP-D3(BJ)": 1.99, "CCSD(T)": 2.07}, {"member": "TiCl2(OMe)2", "note": "ωB97M-V is 0.36 eV from CCSD(T) for this value, so the main value is unsure.", "ωB97M-V": 1.83, "PBE0-D3(BJ)": 1.59, "r²SCAN-D4": 1.24, "B2GP-PLYP-D3(BJ)": 1.42, "CCSD(T)": 1.47}, {"member": "TiCl(OMe)3", "ωB97M-V": 1.11, "PBE0-D3(BJ)": 0.9, "r²SCAN-D4": 0.56, "B2GP-PLYP-D3(BJ)": 0.73}, {"member": "Ti(OMe)4", "ωB97M-V": 0.5, "PBE0-D3(BJ)": 0.32, "r²SCAN-D4": 0.04, "B2GP-PLYP-D3(BJ)": 0.16, "CCSD(T)": 0.23}], "agreement": {"margin": 0.05, "all methods": {"on_each_member's_sign": {"agree": 4, "disagree": 0, "too_close_to_tell": 1}, "on_each_pair's_order": {"agree": 10, "disagree": 0}}, "PBE0-D3(BJ) against ωB97M-V": {"on_each_member's_sign": {"agree": 5, "disagree": 0}, "on_each_pair's_order": {"agree": 10, "disagree": 0}, "mean_difference": -0.232, "mean_absolute_difference_as_percent_of_the_mean_size": 12.9, "mean_absolute_difference_in_changes_between_members_as_percent_of_their_mean_size": 3.5}, "r²SCAN-D4 against ωB97M-V": {"on_each_member's_sign": {"agree": 4, "disagree": 0, "too_close_to_tell": 1}, "on_each_pair's_order": {"agree": 10, "disagree": 0}, "mean_difference": -0.576, "mean_absolute_difference_as_percent_of_the_mean_size": 32.1, "mean_absolute_difference_in_changes_between_members_as_percent_of_their_mean_size": 7.2}, "B2GP-PLYP-D3(BJ) against ωB97M-V": {"on_each_member's_sign": {"agree": 5, "disagree": 0}, "on_each_pair's_order": {"agree": 10, "disagree": 0}, "mean_difference": -0.408, "mean_absolute_difference_as_percent_of_the_mean_size": 22.7, "mean_absolute_difference_in_changes_between_members_as_percent_of_their_mean_size": 4.9}, "CCSD(T) against ωB97M-V": {"on_each_member's_sign": {"agree": 4, "disagree": 0}, "on_each_pair's_order": {"agree": 6, "disagree": 0}, "mean_difference": -0.343, "mean_absolute_difference_as_percent_of_the_mean_size": 17.4, "mean_absolute_difference_in_changes_between_members_as_percent_of_their_mean_size": 3.9}}}, {"quantity": "the peak of the total cross section for ionisation by electrons, in Å²", "methods_and_checks": ["The binary-encounter-Bethe (BEB) model, on PySCF's Hartree–Fock orbitals with its threshold moved to DFT's ionisation energy, or on G₀W₀'s levels from ωB97X-D3(BJ). Both have core potentials beyond Ne. On 1 measured peak cross section of a transition metal's compound, BEB on Hartree–Fock's levels is off by 0.30 Å² (2.0%), but that is too few to judge."], "members": [{"member": "TiCl4", "BEB on Hartree–Fock's levels": 14.7, "BEB on G₀W₀'s levels": 16.5}, {"member": "TiCl3(OMe)", "BEB on Hartree–Fock's levels": 15.7, "BEB on G₀W₀'s levels": 18.1}, {"member": "TiCl2(OMe)2", "BEB on Hartree–Fock's levels": 17.0, "BEB on G₀W₀'s levels": 19.8}, {"member": "TiCl(OMe)3", "BEB on Hartree–Fock's levels": 18.7, "BEB on G₀W₀'s levels": 21.5}, {"member": "Ti(OMe)4", "BEB on Hartree–Fock's levels": 20.3, "BEB on G₀W₀'s levels": 23.5}], "agreement": {"BEB on G₀W₀'s levels against BEB on Hartree–Fock's levels": {"on_each_member's_sign": {"agree": 5, "disagree": 0}, "on_each_pair's_order": {"agree": 10, "disagree": 0}, "mean_difference": 2.6, "mean_absolute_difference_as_percent_of_the_mean_size": 15.0, "mean_absolute_difference_in_changes_between_members_as_percent_of_their_mean_size": 22.5}}}, {"quantity": "the mean static electronic polarisability, in Å³", "methods_and_checks": ["ωB97M-V without its VV10 term, in PySCF, with all electrons in x2c-TZVPPall and diffuse functions. The polarisability is the electronic part alone, from the dipole in small static fields. The check that follows covers only the members that are marked as within it. On 16 measured polarisabilities (of hydrides, halides, three metallocenes and OsO4), ωB97M-V is off by a mean of 0.31 Å³ (3.6%), which passes the limit of 6% that was set beforehand, as do its trends."], "members": [{"member": "TiCl4", "ωB97M-V": 13.9}, {"member": "TiCl3(OMe)", "ωB97M-V": 14.7}, {"member": "TiCl2(OMe)2", "ωB97M-V": 15.3}, {"member": "TiCl(OMe)3", "ωB97M-V": 15.8}, {"member": "Ti(OMe)4", "ωB97M-V": 16.4}]}]}